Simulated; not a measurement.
{"formula": "Na2LiInSb2", "space_group": "Ibam", "property": "spin–orbit splittings at the band edges", "method": {"name": "r²SCAN with spin–orbit coupling", "program": "dft", "known_error": "In our tests on 11 semiconductors with no atom heavier than tellurium, r²SCAN's split-off energies were typically 5% under the measured ones (in Carrier and Wei, arXiv:cond-mat/0403409), while its gaps are usually too narrow, and its spin splittings have had only one test against measurement (Sakano et al., arXiv:1205.3005)."}, "notes": ["The bands, and so the gap, were made self-consistent with spin–orbit coupling, with no atom moved.", "The remaining notes are on the crystal's structure and ground state.", "With spin–orbit coupling a gap in r²SCAN+rVV10 is usually too narrow, so it needn't be nearer the real one than the gap without."], "caution": "The crystal's structure or ground state is in some doubt; see the notes after the results.", "values": {"r²SCAN_gap_without_the_coupling_eV": 0.21, "r²SCAN_gap_with_the_coupling_eV": 0.0}, "structure": {"cell": {"a": 6.256, "b": 15.087, "c": 6.82}, "sites": [["Na", "8j", 0.2511, 0.3249, 0], ["Li", "4a", 0, 0, 0.25], ["In", "4b", 0.5, 0, 0.25], ["Sb", "8j", 0.2494, 0.1147, 0]], "relaxed_in": "r²SCAN+rVV10", "starting_structure": "a calculated one from the Alexandria database"}, "ground_state": {"method": "r²SCAN+rVV10", "program": "dft", "energy_above_hull_meV_per_atom": 0, "magnetic_order": "none"}, "notes_on_the_results": {"notes": ["With the coupling any gap is under 0.05 eV in this functional, so there are no band edges to tell of.", "HSE06 with the coupling keeps a gap, of 0.22 eV.", "The remaining notes are on the crystal's structure and ground state.", "In r²SCAN+rVV10, a gap as narrow as this crystal's is often half the real one, or less."]}, "run_times": {"this_property": ["r²SCAN single point, 2 runs (12 atoms): 9 s (32 k-points) and 13 s (120 k-points) on 4 vCPUs (Intel Xeon).", "r²SCAN single point with band energies (12 atoms, 75 k-points, bands at 96 k-points): 9 s on 16 vCPUs (Intel Xeon).", "r²SCAN single point with band energies, 3 runs (12 atoms, 75 k-points): from 11 s (bands at 5 k-points) to 13 s (bands at 10 k-points) on 4 vCPUs (Intel Xeon), summing to 37 s.", "r²SCAN+SOC single point with band energies (12 atoms, 48 k-points, with a search for the band edges over many further k-points): 18 s on 16 vCPUs (Intel Xeon).", "Together these used 11 vCPU-minutes."]}}